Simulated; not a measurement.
{"formula": "Ca2BiF", "space_group": "P2_1/c", "property": "point defect", "of": {"defect": "O on F's site"}, "method": {"name": "HSE06 supercell at one k-point, with the atoms held where r²SCAN+rVV10 left them after a search in PBEsol, and corrected for its size", "program": "VASP 6.6.1, with our DFT code for the band gap and the permittivities, and pydefect 0.10.1 for the correction", "known_error": "Only two deep acceptors' levels were checked, which were 0.06 and 0.13 eV deeper than measured; it binds localised holes less deeply than our study in r²SCAN, by up to 2 eV in the widest gaps."}, "notes": ["Charges from +1 to −1 were calculated, in a supercell of 48 atoms whose images lie 9.7 Å apart. There, at one mean-value k-point, away from Γ, VASP relaxed ten defect structures with PBEsol, and then, with r²SCAN+rVV10, the best at each charge that the defect held. A relaxation stops, often at its first step in the second functional, once it is predicted to gain under 4 meV more in the first or 8 meV in the second, and that gain is counted. One that runs out of steps may have up to 50 meV left. The size correction (after Kumagai and Oba) uses a static permittivity of 13 to 29 by axis.", "Only the nearest neighbours are listed, so longer bonds may be left out.", "A shallow level's depth isn't the hybrid's own, since the model takes its mass and permittivity from the study in r²SCAN.", "The remaining notes are on the crystal's structure and ground state.", "Without spin–orbit coupling, the gap in r²SCAN+rVV10 of a compound of Pb, Bi or Po can be far wider than the real one, as it is in PbTe and Bi₂Te₃.", "With spin–orbit coupling a gap in r²SCAN+rVV10 is usually too narrow, so it needn't be nearer the real one than the gap without."], "structure": {"cell": {"a": 9.001, "b": 6.67, "c": 7.064, "beta": 101.91}, "sites": [["Ca", "4e", 0.0428, 0.2398, 0.3807], ["Ca", "4e", 0.3574, 0.5064, 0.2185], ["Bi", "4e", 0.2821, 0.5113, 0.688], ["F", "4e", 0.0993, 0.0449, 0.6561]], "relaxed_in": "r²SCAN+rVV10", "starting_structure": "a calculated one from the Alexandria database"}, "values": {"host_band_gap_eV": 1.56, "stable_charges": [0, -1], "further_charges_may_be_stable": true, "transition_levels": [{"charges": "0/-1", "above_valence_band_eV": 0.02, "below_conduction_band_eV": 1.54, "kind": "shallow acceptor"}]}, "ground_state": {"method": "r²SCAN+rVV10", "program": "our DFT code", "energy_above_hull_meV_per_atom": 18, "magnetic_order": "none"}, "notes_on_the_results": {"notes": ["VASP then ran HSE06 on three of the defect's structures and on the perfect cell, with the atoms held. Those are the states that were stable in r²SCAN or might become so, and the hybrid hasn't tested any other charge. The valence-band top is the perfect cell's highest level, moved by r²SCAN's step from its k-point to the true top, and the gap of 1.6 eV is HSE06's by our DFT code. These values leave out spin–orbit coupling, which narrows the ground state's gap by 0.42 eV.", "As the Fermi level rises through the gap, the defect's charge goes from 0 to −1. (0/−1) is shallow: no deeper state of its hole was found, and a hydrogen-like model with a calculated band mass of 0.46 free-electron masses binds it by roughly 0.019 eV. No positive state was found to be stable in the gap (but no starting structure put a second hole into the first one's distortion).", "Counting from the valence-band top, the study from r²SCAN+rVV10's energies, in the same gap, has (0/−1) at 0.22 eV. That study's energy at a charge of 0 isn't plain r²SCAN's, whose self-interaction tends to spread a carrier. The trapped hole's energy is taken from its orbital, as calculated in the same structure without that carrier.", "At a charge of −1, it has 4 Ca at 2.17 to 2.20 Å and 1 F at 2.74 Å, where F had 4 Ca at 2.27 to 2.31 Å and 1 F at 2.61 Å."]}, "run_times": {"this_property": ["Our DFT code, r²SCAN single point (16 atoms, 24 k-points): 14 s on 4 vCPUs (AMD EPYC).", "Our DFT code, r²SCAN single point (16 atoms, 90 k-points): 11 s on 16 vCPUs (AMD EPYC).", "Our DFT code, r²SCAN single point with band energies (16 atoms, 24 k-points, bands at 74 k-points): 17 s on 16 vCPUs (AMD EPYC).", "Our DFT code, r²SCAN single point with band energies, 3 runs (16 atoms): from 17 s (24 k-points, bands at 10 k-points) to 24 s (24 k-points, bands at 22 k-points) on 4 vCPUs (AMD EPYC), summing to 62 s.", "Our DFT code, HSE06 single point with band energies (16 atoms, 40 k-points, bands at 2 k-points): 2.1 min on 32 vCPUs (AMD EPYC).", "Our DFT code, r²SCAN DFPT Γ-point phonons, permittivity and Born charges with their ground state (16 atoms, 36 k-points, 100-point k-mesh for the density and further k-points of its own for the field's response): 2.0 min on 16 vCPUs (AMD EPYC).", "pydefect, finite-size charge corrections, 15 runs: 2 to 4 s each on 4 vCPUs (AMD EPYC), summing to 37 s.", "Its runs, timed or not, include those on the perfect crystal, and the semilocal search for the defect's structures."]}}